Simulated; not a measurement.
{"formula": "NaSr3RhO6", "space_group": "R-3c", "property": "electric field gradients and quadrupole couplings", "method": {"name": "r²SCAN", "program": "dft", "known_error": "In our tests on 74 crystals, none a known magnet or with a U, 83 quadrupole couplings lay typically 10% from the measured ones, but small ones can be far off, and in four salts with nearly degenerate d orbitals Fe's Mössbauer splittings were mostly 1.6 to 3 times too large."}, "notes": ["The gradients are for atoms at rest. Vzz is the tensor's principal value of largest size. A coupling is the size of eQVzz/h, for the isotope's tabulated quadrupole moment Q (Stone, IAEA, INDC(NDS)-0833, 2021).", "The remaining notes are on the crystal's structure and ground state.", "Without a U, r²SCAN can turn an insulating oxide or halide with moments into a metal.", "r²SCAN can give a metal moments that are too large, or that the real one lacks, and can choose the wrong order."], "caution": "Some of these results are doubtful; see the notes after them.", "values": {"sites": {"Na": {"Vzz_1e21_V_per_m2": -1.61, "asymmetry": 0.16, "Vzz_axis": "at 38° to its shortest bond (to O)", "isotope": "23Na", "quadrupole_coupling_size_MHz": 4.05, "highest_NQR_line_MHz": 2.03}, "Sr": {"Vzz_1e21_V_per_m2": -6.71, "asymmetry": 0.39, "isotope": "87Sr", "quadrupole_coupling_size_MHz": 49.5, "highest_NQR_line_MHz": 8.14}, "Rh": {"Vzz_1e21_V_per_m2": 13.5, "asymmetry": 0.14}, "O": {"Vzz_1e21_V_per_m2": 9.16, "asymmetry": 0.34, "isotope": "17O", "quadrupole_coupling_size_MHz": 5.67, "highest_NQR_line_MHz": 1.66}}}, "structure": {"cell": {"a": 9.604, "c": 11.505}, "sites": [["Na", "6a", 0, 0, 0.25], ["Sr", "18e", 0.36, 0, 0.25], ["Rh", "6b", 0, 0, 0], ["O", "36f", 0.0229, 0.1784, 0.4]], "relaxed_in": "r²SCAN", "starting_structure": "a guess, made by putting other elements into another crystal's structure, and relaxing or resizing it with learned potentials"}, "ground_state": {"method": "r²SCAN", "program": "dft", "energy_above_hull_meV_per_atom": 0, "magnetic_order": "ferromagnetic", "kind_of_order_is_decided_in_this_method": false}, "notes_on_the_results": {"notes": ["At Sr, Rh and O, a coarser mesh of k-points may change the gradient by up to a quarter, or by 0.04 × 10²¹ V/m² where it is small.", "The gradients are those of the magnetic state, whose order, uneven filling of the orbitals or slight distortion can give a site a gradient or an asymmetry that the structure's symmetry forbids. Where it makes a site's atoms differ, the largest is given. Vzz runs from −6.71 to −5.33 at Sr and from +7.10 to +9.16 at O. An NQR line leaves out the hyperfine field of that order, which would split it.", "The remaining notes are on the crystal's structure and ground state.", "The magnetic order is undecided, since the lowest states are too close to rank with confidence.", "A distortion to a lower symmetry strains the crystal by up to 0.8% and shifts atoms by up to 0.04 Å, which is averaged out in the structure that is given.", "The ground state leaves out spin–orbit coupling, which is strong on Rh, and can change or remove the moments, and with them the order and any gap."]}, "run_times": {"this_property": ["r²SCAN single point with electric field gradients, 2 runs (88 atoms, spin-polarised): 4.3 min (48 k-points) and 16 min (80 k-points) on 16 vCPUs."]}}